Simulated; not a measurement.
{"formula": "GaAl3O6", "space_group": "P-1", "property": "electric field gradients and quadrupole couplings", "method": {"name": "r²SCAN", "program": "dft", "known_error": "In our tests on 74 crystals, 83 quadrupole couplings of various elements lay typically 10% from the measured ones, and within 25% four times in five, though small ones can be far off."}, "notes": ["The gradients are for atoms at rest. Vzz is the tensor's principal value of largest size. A coupling is the size of eQVzz/h, for the isotope's tabulated quadrupole moment Q (Stone, IAEA, INDC(NDS)-0833, 2021). A site's number counts its element's sites in the structure's order.", "The remaining notes are on the crystal's structure and ground state.", "The gap in r²SCAN is typically 20 to 30% too narrow, by our tests."], "caution": "Some of these results are doubtful; see the notes after them.", "structure": {"cell": {"a": 5.67, "b": 5.864, "c": 6.13, "alpha": 76.17, "beta": 76.28, "gamma": 89.99}, "sites": [["Ga", "2i", 0.2041, 0.2051, 0.181], ["Al", "2i", 0.2035, 0.7043, 0.1822], ["Al", "2i", 0.3173, 0.0799, 0.6822], ["Al", "2i", 0.3179, 0.579, 0.6813], ["O", "2i", 0.1093, 0.3299, 0.6803], ["O", "2i", 0.1165, 0.8329, 0.6678], ["O", "2i", 0.2577, 0.5078, 0.003], ["O", "2i", 0.2586, 0.9907, 0.0034], ["O", "2i", 0.433, 0.6613, 0.3453], ["O", "2i", 0.4389, 0.1643, 0.3518]], "relaxed_in": "r²SCAN", "starting_structure": "an ordered model of a disordered alloy, made by putting other elements into a structure from the Materials Project or the Crystallography Open Database and relaxing it with the learned potential PET-OMat"}, "values": {"sites": {"Ga": {"Vzz_1e21_V_per_m2": 3.89, "asymmetry": 0.91, "isotope": "69Ga", "quadrupole_coupling_size_MHz": 16.1, "highest_NQR_line_MHz": 9.09}, "Al1": {"Vzz_1e21_V_per_m2": -1.33, "asymmetry": 0.77, "Vzz_axis": "at 82° to its shortest bond (to O)", "isotope": "27Al", "quadrupole_coupling_size_MHz": 4.71, "highest_NQR_line_MHz": 1.29}, "Al2": {"Vzz_1e21_V_per_m2": 1.09, "asymmetry": 0.44, "Vzz_axis": "along a", "isotope": "27Al", "quadrupole_coupling_size_MHz": 3.86, "highest_NQR_line_MHz": 1.12}, "Al3": {"Vzz_1e21_V_per_m2": 0.82, "asymmetry": 0.12, "Vzz_axis": "along a", "isotope": "27Al", "quadrupole_coupling_size_MHz": 2.91, "highest_NQR_line_MHz": 0.872}, "O1": {"Vzz_1e21_V_per_m2": -5.24, "asymmetry": 0.2, "isotope": "17O", "quadrupole_coupling_size_MHz": 3.24, "highest_NQR_line_MHz": 0.965}, "O2": {"Vzz_1e21_V_per_m2": -6.66, "asymmetry": 0.81, "isotope": "17O", "quadrupole_coupling_size_MHz": 4.13, "highest_NQR_line_MHz": 1.13}, "O3": {"Vzz_1e21_V_per_m2": -8.31, "asymmetry": 0.51, "isotope": "17O", "quadrupole_coupling_size_MHz": 5.14, "highest_NQR_line_MHz": 1.47}, "O4": {"Vzz_1e21_V_per_m2": -8.29, "asymmetry": 0.51, "isotope": "17O", "quadrupole_coupling_size_MHz": 5.13, "highest_NQR_line_MHz": 1.47}, "O5": {"Vzz_1e21_V_per_m2": 2.04, "asymmetry": 0.32, "isotope": "17O", "quadrupole_coupling_size_MHz": 1.26, "highest_NQR_line_MHz": 0.371}, "O6": {"Vzz_1e21_V_per_m2": 4.55, "asymmetry": 0.15, "isotope": "17O", "quadrupole_coupling_size_MHz": 2.82, "highest_NQR_line_MHz": 0.842}}}, "ground_state": {"method": "r²SCAN", "program": "dft", "energy_above_hull_meV_per_atom": 12, "magnetic_order": "none"}, "notes_on_the_results": {"notes": ["By Löwdin's projections, Al1's p orbital along the axis of Vzz holds 0.41 electrons, and the two across it 0.37 each on average; Al2's p orbital along the axis of Vzz holds 0.40 electrons, and the two across it 0.41 each on average; Al3's p orbital along the axis of Vzz holds 0.40 electrons, and the two across it 0.41 each on average. These counts move charge from anions to cations, so they compare only between sites with like neighbours, and to about 0.03 electron. In our tests an imbalance of under 0.2 electron followed the gradient poorly.", "Where the asymmetry is near 1, Vzz's sign and axis say little."]}, "run_times": {"this_property": ["r²SCAN single point with electric field gradients (20 atoms, 200 k-points): 6 s on 16 vCPUs (AMD EPYC).", "r²SCAN single point (20 atoms, 200 k-points): 7 s on 16 vCPUs (AMD EPYC).", "Together these used 3.5 vCPU-minutes."]}}